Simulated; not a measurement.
{"formula": "Pt2GaAl3", "space_group": "Pmc2_1", "property": "optical response and colour of a metal", "method": {"name": "r²SCAN", "program": "dft", "known_error": "In our tests on 21 metals, its reflectance near 633 nm missed the measured one by 4 percentage points in the median, but by 19 to 28 in copper, TiN and AuAl₂, and in an earlier test by 38 in VN."}, "notes": ["The spectrum is that of independent particles, without local fields or spin–orbit coupling. The free electrons' damping isn't calculated, but taken as 0.1 eV. The transitions between bands are smeared by 0.1 eV, and their lifetimes, which would smooth peaks and dips, are left out.", "A reflectance is a flat surface's at normal incidence, and the colour is that of its mirror reflection in daylight. They and ε are means over polarisations. The film is free-standing and has that mean ε, and the sunlight is AM1.5G. The sphere is far smaller than the wavelength, and a value for a range is a mean over photon energy.", "The lowest plasmon is taken as the first energy at which ε₁ rises through zero with an ε₂ under 2, or under 5 if that zero is sharp. The strongest peak of energy loss can lie far higher. Over 8 eV ε₁ often grazes zero, so the plasmon can be many eV wide, and another zero could have counted. Its energy hasn't been tested against measurement."], "structure": {"cell": {"a": 3.934, "b": 7.981, "c": 5.95}, "sites": [["Pt", "2a", 0, 0.0984, 0], ["Pt", "2b", 0.5, 0.3943, 0.4857], ["Ga", "2a", 0, 0.4085, 0.8024], ["Al", "2a", 0, 0.2085, 0.3967], ["Al", "2b", 0.5, 0.0859, 0.6859], ["Al", "2b", 0.5, 0.2921, 0.0861]], "relaxed_in": "r²SCAN", "starting_structure": "a calculated one from the Alexandria database"}, "values": {"unscreened_plasma_energy_of_free_electrons_eV": 5.29, "least_unscreened_plasma_energy_over_polarisations_eV": 4.97, "polarisation_of_plasmon_and_onset": "along a", "lowest_plasmon_eV": 18.28, "interband_onset_eV": null, "reflectance_percent": {"450 nm": 52, "550 nm": 50, "633 nm": 53, "650 nm": 53}, "permittivity_at_633_nm": {"ε1": -2.6, "ε2": 17}, "interband_ε2": {"0.5 eV": 65, "0.75 eV": 42, "1 eV": 25, "1.25 eV": 19, "1.5 eV": 18, "2 eV": 16, "3 eV": 15, "5 eV": 9.0}, "plasmonic_quality_−ε1/ε2_at_633_nm": 0.16, "colour_CIELAB": {"L*": 76, "a*": 3, "b*": -1, "C*": 3}, "sunlight_absorbed_by_an_opaque_piece_percent": 39, "daylight_through_a_10_nm_film_percent": 29, "width_of_hyperbolic_range_eV": 0.0, "absorption_of_a_small_sphere_in_water_um2_per_um3": {"400 to 700 nm": 14, "700 to 1350 nm": 6.5}, "mean_interband_ε2_from_800_to_2500_nm": 31}, "ground_state": {"method": "r²SCAN", "program": "dft", "energy_above_hull_meV_per_atom": 124, "magnetic_order": "none"}, "notes_on_the_results": {"notes": ["The free electrons' plasma energy is 5.29 eV (5.7 along a, 5.0 along b and 5.1 along c). The plasmon is given for light polarised along a, where the crystal conducts best. That polarisation's ε₁ first rises through zero at 2.28 eV, but with an ε₂ of 12 that is too damped to count as a plasmon. The lowest zero that is sharp, or has little loss, is the plasmon at 18.28 eV.", "For light polarised along a, the ε₂ of the transitions between bands is already over 1 at 0.3 eV, the lowest energy that is looked at, so no onset is given. A clear window, in which it stays under 1 just above the plasmon, is looked for only where the plasmon lies under 5 eV.", "At 633 nm, by axis, ε is −4.4 + 13i along a, 6.7 + 12i along b and −10 + 25i along c. Depending on the polarisation, it reflects 55% along a, 39% along b and 66% along c, a contrast of 27 points.", "The absorption of a small sphere of it in water has no strong, clear peak between 0.5 and 5 eV, but rises to 59 μm² per μm³ by 5 eV. The sphere's plasmon needs ε₁ near −3.5 and a small ε₂.", "From 1.50 eV to 4.06 eV, ε₁ is negative for one polarisation and positive for another. But to count as hyperbolic it has to be larger in size than ε₂ in both, and no such range is 0.05 eV wide. Within that stretch it comes nearest at 2.81 eV, where ε is 0.50 + 15i along a, 8.7 + 17i along b and −7.3 + 15i along c."]}, "run_times": {"this_property": ["r²SCAN single point with independent-particle optics (12 atoms, 320 k-points, 160-point k-mesh for the optics, 137 bands, k·p interpolation between the k-points): 1.8 min on 4 vCPUs (AMD EPYC)."]}}